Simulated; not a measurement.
{"formula": "Ti3Ru4Ga", "space_group": "R-3m", "property": "relaxed structure and formation energy", "method": {"name": "r²SCAN", "program": "dft", "known_error": "On alloys and other crystals with few anions or none in our tests, it missed measured formation enthalpies by 0.05 eV per atom and volumes by 1.5% on average. Its competing phases and elements may have used one too. Put on one zero, their energies agreed within 0.13 meV per atom in nine of ten, but about one magnetic run in fifty ended in another state."}, "notes": ["A learned potential took the relaxation's first steps, and DFT finished it. No distortion of lower symmetry was looked for, except any that an order of spins or orbitals brings, so the crystal may be unstable against one.", "The hull is built from a list of measured and predicted phases of these elements, in the same method. Most of those were relaxed by a learned potential and then loosely by DFT, which in a few left the potential's cell as it was.", "In our tests the cohesive energies of 22 transition metals missed by 0.4 eV per atom on average, and a compound carries its elements' errors in proportion.", "The states at the Fermi level are averaged over about 0.1 eV.", "A label such as Ti1 counts that element's sites, in the structure's order.", "The formation energy is relative to ω-Ti (lower in r²SCAN than its usual form), hcp Ru and α-Ga."], "caution": "Some of these results are doubtful; see the notes after them.", "values": {"formation_energy_eV_per_atom": -0.781, "energy_above_hull_meV_per_atom": 0, "cohesive_energy_eV_per_atom": 6.04, "band_gap_eV": 0.0, "states_at_fermi_level_per_eV_per_atom": 0.56, "unenhanced_sommerfeld_coefficient_mJ_per_K2_per_mol_of_atoms": 1.32, "density_g_per_cm3": 9.07, "volume_Å3_per_atom": 14.14, "magnetic_order": "none", "dimensions_of_bonding": 3, "is_polar": false, "nearest_neighbours_Å": {"Ti–Ru": 2.58, "Ru–Ga": 2.64}, "neighbours": {"Ti1": "8 Ru (2 at 2.58 and 6 at 2.64 Å) and 6 Ti at 3.09 Å", "Ti2": "8 Ru (4 at 2.60, 3 at 2.68 and 1 at 2.69 Å), 3 Ga at 3.00 Å and 3 Ti at 3.09 Å", "Ru1": "5 Ti (1 at 2.58 and 4 at 2.60 Å), 3 Ga at 2.66 Å and 6 Ru (3 at 3.03 and 3 at 3.11 Å)", "Ru2": "7 Ti (3 at 2.64, 3 at 2.68 and 1 at 2.69 Å), 1 Ga at 2.64 Å and 6 Ru at 3.03 Å", "Ga": "8 Ru (2 at 2.64 and 6 at 2.66 Å) and 6 Ti at 3.00 Å"}, "lowest_mixture_of_other_formulas": [{"formula": "Ti5Ru6Ga", "space_group": "Immm", "share_of_atoms": 0.5, "formation_energy_eV_per_atom": -0.806, "structure_is_from": "Alexandria"}, {"formula": "Ti2Ru3Ga", "space_group": "P-3m1", "share_of_atoms": 0.5, "formation_energy_eV_per_atom": -0.754, "structure_is_by_analogy": true}], "energy_above_that_mixture_meV_per_atom": -1}, "structure": {"cell": {"a": 4.318, "c": 21.015}, "sites": [["Ti", "3a", 0, 0, 0], ["Ti", "6c", 0, 0, 0.2461], ["Ru", "6c", 0, 0, 0.1225], ["Ru", "6c", 0, 0, 0.3743], ["Ga", "3b", 0, 0, 0.5]], "relaxed_in": "r²SCAN", "before_relaxation": {"source": "a guess, made by putting other elements into another crystal's structure, and relaxing or resizing it with learned potentials", "space_group": "R-3m", "cell": {"a": 4.321, "c": 21.115}, "sites": [["Ti", "3a", 0, 0, 0], ["Ti", "6c", 0, 0, 0.2468], ["Ru", "6c", 0, 0, 0.1239], ["Ru", "6c", 0, 0, 0.3742], ["Ga", "3b", 0, 0, 0.5]]}}, "notes_on_the_results": {"notes": ["Learned potentials relaxed some other structures of this formula and put them higher, and DFT didn't calculate them, so one may still be lower. The nearest is in space group Pmmm, and is estimated to lie about 15 meV per atom higher.", "The relaxed crystal is itself among the listed phases, one built by analogy with a form of Ti₃Co₄Ga.", "No lower state came from starting with parallel or opposed spins."]}, "run_times": {"relaxation_and_ground_state": ["The learned potential PET-MAD, first guess at the structure, which DFT may not use (8 atoms): 26 s on 4 vCPUs (AMD EPYC).", "r²SCAN single point, 9 runs: from 7 s (8 atoms, 108 k-points, spin-polarised) to 34 s (16 atoms, 128 k-points, spin-polarised, light settings) on 4 vCPUs (AMD EPYC), summing to 2.4 min.", "r²SCAN single point, 2 runs (16 atoms, 128 k-points, spin-polarised, light settings): 14 s each on 16 vCPUs (AMD EPYC).", "r²SCAN relaxation (8 atoms, 392 k-points, 5 steps): 8 s on 16 vCPUs (AMD EPYC).", "r²SCAN single point with band energies (8 atoms, 500 k-points, bands at 213 k-points): 10 s on 16 vCPUs (AMD EPYC).", "Together these used 23 vCPU-minutes."]}}